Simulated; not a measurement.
{"formula": "KMnCmWO6", "space_group": "P2_1", "property": "magnetic ground state among collinear orders", "method": {"name": "r²SCAN+U (U = 1.7 eV on Mn and 3 eV on W)", "program": "dft", "known_error": "On oxides and halides with a U in our tests, it told rightly whether a magnet has a net moment or is an antiferromagnet in 158 of 184, missed measured ordered moments by 0.3 μB on average, and gave an order to 10 of 11 that really have none."}, "notes": ["The moments are spins alone, and a site's is that within a sphere whose radius is about 0.4 of its atom's shortest bond.", "The values with spin–orbit coupling rest on a further run, with no atom moved and the spins started along c. All the others leave it out.", "Nearly all the compounds of Cm from which the hull is built are copies of like elements' compounds, so a missing competing phase is likelier than usual.", "In our tests on oxides, the gap in r²SCAN with a U missed measured ones by 0.5 eV on average, and was about as often too wide as too narrow."], "caution": "Some of these results are doubtful; see the notes after them.", "structure": {"cell": {"a": 5.575, "b": 5.656, "c": 8.168, "beta": 90.56}, "sites": [["K", "2a", 0.2457, 0, 0.002], ["Mn", "2a", 0.2537, 0.5261, 0.7548], ["Cm", "2a", 0.2547, 0.0688, 0.5007], ["W", "2a", 0.2378, 0.5171, 0.248], ["O", "2a", 0.0356, 0.2057, 0.7559], ["O", "2a", 0.0621, 0.231, 0.2413], ["O", "2a", 0.1641, 0.4887, 0.4954], ["O", "2a", 0.2903, 0.523, 0.0267], ["O", "2a", 0.4463, 0.7807, 0.3097], ["O", "2a", 0.4828, 0.8146, 0.689]], "relaxed_in": "r²SCAN+U (U = 1.7 eV on Mn and 3 eV on W)", "starting_structure": "a guess, made by putting other elements into another crystal's structure, with its cell estimated from like compounds, by learned potentials and a fit to DFT's volumes"}, "values": {"magnetic_order": "antiferromagnetic", "kind_of_order_is_decided_in_this_method": true, "net_moment_μB_per_formula_unit": 0.0, "site_moments_μB": {"Mn": [4.16, -4.16], "Cm": [6.45, -6.45], "W": [0.03, -0.03]}, "with_spin_orbit": {"sizes_of_spin_moments_μB": {"Mn": 4.16, "Cm": 6.27}}, "without_it_on_the_same_k_points": {"sizes_of_spin_moments_μB": {"Mn": 4.16, "Cm": 6.45}}, "list_of_orders": [{"order": "the ground state's order (spins opposed in all of the Cm–Mn pairs at 3.32 Å, all at 3.47 Å, all at 3.51 Å, none of the Mn–Mn pairs at 5.57 Å and all at 5.60 Å)", "energy_meV_per_magnetic_atom": -14.5}, {"order": "spins opposed in all of the Cm–Mn pairs at 3.32 Å, all at 3.47 Å, none at 3.51 Å, all of the Mn–Mn pairs at 5.57 Å and all at 5.60 Å", "energy_meV_per_magnetic_atom": -13.8}, {"order": "spins opposed in all of the Cm–Mn pairs at 3.32 Å, all at 3.47 Å, none at 3.51 Å, all of the Mn–Mn pairs at 5.57 Å and none at 5.60 Å", "energy_meV_per_magnetic_atom": -13.8}, {"order": "Cm opposed to Mn (spins opposed in all of the Cm–Mn pairs at 3.32 Å, all at 3.47 Å, all at 3.51 Å, none of the Mn–Mn pairs at 5.57 Å and none at 5.60 Å)", "energy_meV_per_magnetic_atom": -13.7}, {"order": "parallel spins", "energy_meV_per_magnetic_atom": 0}]}, "ground_state": {"method": "r²SCAN+U", "program": "dft", "energy_above_hull_meV_per_atom": 0}, "notes_on_the_results": {"notes": ["By their coarse meshes of k-points, the list's energies can be several meV off.", "Spins are opposed in all of the Cm–Mn pairs at 3.32 Å and in all at 3.47 Å. The spins form alternating (001) layers, 2.1 to 4.0 Å apart.", "This is the lowest state found from 18 collinear starts. The list's distances and energies, per Mn or Cm atom, are from rougher runs with fewer k-points, on the structure relaxed from parallel spins. With the full k-points, and relaxed only where that promised a gain, this state lies 14.5 meV per Mn or Cm atom below parallel spins. Relaxing this order promised next to no gain, so its structure is the one to which the parallel start relaxed. The list leaves out further states, from −13.4 up."]}}